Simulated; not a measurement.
{"formula": "K3MnO4", "space_group": "I-42m", "property": "infrared spectrum", "method": {"name": "r²SCAN+U (U = 1.7 eV on Mn), from the harmonic vibrations at Γ and the Born charges, with those charges from Berry phases, and with the electronic permittivity in HSE06", "program": "dft", "known_error": "In our tests of r²SCAN on 200 measured infrared and Raman lines of 41 crystals, half of the frequencies were within 1.6% and nine in ten within 7%, soft ones worst, but no intensity was compared with a measurement; none of those tests was on a magnet."}, "notes": ["In our tests HSE06's electronic permittivity was 5% below the measured one in MnO, and 7 to 25% below PBEsol+U's in four oxides.", "By symmetry, the optical modes are 2A1 + 2B1, seen in Raman spectra alone; 4B2 + 6E, seen in both Raman and infrared spectra; and A2, seen in neither.", "Only a few kinds of bond are examined in naming a mode's motion, so it may also stretch others.", "The lines are at their harmonic, transverse frequencies. Stability away from Γ wasn't calculated. Intensities are areas, averaged over directions and for a mole of the formula as it's written. A relative one has the largest as 100, and is null where symmetry forbids the line. Brackets give the direction of the field that is absorbed. Only the main shares of the kinetic energy are given.", "The remaining notes are on the crystal's structure and ground state.", "A real form can lie above another if it is made at high pressure or temperature. DFT can also misrank two forms, as r²SCAN puts rutile above anatase, and hcp Co above bcc.", "In our tests on oxides, the gap in r²SCAN with a U missed measured ones by 0.5 eV on average, and was about as often too wide as too narrow.", "r²SCAN+U can choose the wrong magnetic order, or give one to a crystal that really has none."], "caution": "Some of these results are doubtful; see the notes after them.", "values": {"infrared_active_lines": 10, "strongest_line_cm-1": 753, "its_intensity_km_per_mol": 1611, "total_intensity_km_per_mol": 3289, "highest_polar_longitudinal_frequency_cm-1": 825, "lines": [{"frequency_cm-1": 33, "symmetry": "E (⊥ c)", "relative_intensity": 8, "raman_active": true, "kinetic_energy": "O 55%, K 38%"}, {"frequency_cm-1": 64, "symmetry": "B2 (∥ c)", "relative_intensity": 7, "raman_active": true, "kinetic_energy": "K 68%, O 21%"}, {"frequency_cm-1": 106, "symmetry": "E (⊥ c)", "relative_intensity": 0, "raman_active": true, "kinetic_energy": "K 69%, O 30%"}, {"frequency_cm-1": 127, "symmetry": "B1", "relative_intensity": null, "raman_active": true, "kinetic_energy": "K 99%"}, {"frequency_cm-1": 135, "symmetry": "B2 (∥ c)", "relative_intensity": 9, "raman_active": true, "kinetic_energy": "K 81%, O 15%"}, {"frequency_cm-1": 170, "symmetry": "E (⊥ c)", "relative_intensity": 2, "raman_active": true, "kinetic_energy": "K 91%"}, {"frequency_cm-1": 223, "symmetry": "E (⊥ c)", "relative_intensity": 12, "raman_active": true, "kinetic_energy": "K 49%, O 28%, Mn 23%"}, {"frequency_cm-1": 251, "symmetry": "A2", "relative_intensity": null, "raman_active": false, "kinetic_energy": "O 100%", "motion": "turns MnO₄ groups"}, {"frequency_cm-1": 290, "symmetry": "A1", "relative_intensity": null, "raman_active": true, "kinetic_energy": "O 100%", "motion": "bends MnO₄ groups"}, {"frequency_cm-1": 329, "symmetry": "B2 (∥ c)", "relative_intensity": 2, "raman_active": true, "kinetic_energy": "O 64%, Mn 34%", "motion": "bends MnO₄ groups"}, {"frequency_cm-1": 364, "symmetry": "B1", "relative_intensity": null, "raman_active": true, "kinetic_energy": "O 99%", "motion": "bends MnO₄ groups"}, {"frequency_cm-1": 365, "symmetry": "E (⊥ c)", "relative_intensity": 17, "raman_active": true, "kinetic_energy": "O 80%, Mn 17%", "motion": "bends MnO₄ groups"}, {"frequency_cm-1": 753, "symmetry": "E (⊥ c)", "relative_intensity": 100, "raman_active": true, "kinetic_energy": "O 72%, Mn 28%", "motion": "stretches Mn–O antisymmetrically"}, {"frequency_cm-1": 759, "symmetry": "B2 (∥ c)", "relative_intensity": 47, "raman_active": true, "kinetic_energy": "O 72%, Mn 28%", "motion": "stretches Mn–O antisymmetrically"}, {"frequency_cm-1": 793, "symmetry": "A1", "relative_intensity": null, "raman_active": true, "kinetic_energy": "O 100%", "motion": "stretches Mn–O symmetrically"}]}, "structure": {"cell": {"a": 6.497, "c": 6.925}, "sites": [["K", "2a", 0, 0, 0], ["K", "4d", 0, 0.5, 0.25], ["Mn", "2b", 0, 0, 0.5], ["O", "8i", 0.1516, 0.1516, 0.3599]], "relaxed_in": "r²SCAN+U (U = 1.7 eV on Mn)", "starting_structure": "a calculated one from the Materials Project"}, "ground_state": {"method": "r²SCAN+U", "program": "dft", "energy_above_hull_meV_per_atom": 67, "magnetic_order": "antiferromagnetic"}, "notes_on_the_results": {"notes": ["The Born charges, as means over directions and each element's atoms, are 1.20 for K, 3.00 for Mn and −1.65 for O. A line's dipole needn't follow from the mean Born charges, since their principal values run from 0.97 to 1.52 for K and from −2.80 to −1.02 for O.", "The polar mode at 33 cm⁻¹ is so soft that a small error in the forces would move it far.", "In this method a strain lowers the structure's energy, so it is mechanically unstable, and these values are for it undistorted.", "The remaining notes are on the crystal's structure and ground state.", "The crystal lies 67 meV per atom above another structure of this formula, one built by analogy with a form of K₃CrO₄, in space group Pnma."]}, "run_times": {"this_property": ["r²SCAN+U finite-difference Γ-point phonons with their ground state (16 atoms, 54 k-points, spin-polarised): 79 s on 16 vCPUs (AMD EPYC).", "r²SCAN+U single point with Berry-phase polarisation (16 atoms, 5×5×5 k-mesh, spin-polarised): 30 s on 4 vCPUs (Intel Xeon).", "r²SCAN+U single point with Berry-phase polarisation, 10 runs (16 atoms, 5×5×5 k-mesh, spin-polarised): 14 to 32 s each on 16 vCPUs (AMD EPYC), summing to 3.9 min.", "HSE06 single point (16 atoms, 3×3×3 k-mesh, spin-polarised): 2.0 min on 16 vCPUs (AMD EPYC).", "HSE06 DFPT permittivity and Born charges with their ground state (16 atoms, 3×3×3 k-mesh, further k-points of its own for the field's response, spin-polarised): 2.3 min on 32 vCPUs (Intel Xeon).", "Together these used 3.2 vCPU-hours."]}}